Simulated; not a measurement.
{"film": "amorphous In–Ga oxide (In:Ga = 1:1)", "defect": "an oxygen vacancy", "method": "Plane-wave PAW DFT in VASP 6.6.1, with the potentials In_d, Ga_d_GW, Zn, O and H, at 450 eV, in a periodic amorphous cell of about 72 metal atoms, made self-consistent at the one k-point (¼, ¼, ¼). Each run begins with a rough one in PBEsol, which in a charged cell gives a BRMIX warning, as it starts from neutral atoms. Every run is a single point at a structure that r²SCAN relaxed in our DFT code, in a cell that a learned potential had quenched. A defect's structure is a minimum from a search about one site. It needn't be the lowest there, nor its charge the stable one. The cell has one defect for about 100 O, and a uniform background cancels any charge. Its O are matched to the perfect film's by the least movement, which also names any vacant site, and a distance from the defect is from the nearest of that site and its H. The O K edge is the absorption of X-rays by one O's 1s electron, in the dipole approximation, as the mean of three polarisations. The cell is made self-consistent, without spin, with a whole 1s electron or half of one taken from that O and from the cell, in the meta-GGA r²SCAN or LAK. With that density held, the empty levels are found at four special k-points. A line's energy is its level, plus the cost in total energy of the whole hole in the same functional, plus one constant for each method, which puts crystalline ZnO's highest peak at 537.6 eV, the median of seven published spectra, which span 1.1 eV. Lines are Gaussians, 1 eV wide at half height, and there are no vibrations or excitations of a second electron. Everything is for 528 to 548 eV. The edge is where the cross-section first reaches 0.25 Mb, the mean energy is weighted by it, and a peak is a maximum that stands out by 3% of the highest. An initial-state shift is the depth of r²SCAN's 1s level with no hole, less the mean in the perfect cell. For that, the levels of the half of the atoms that lie furthest from the defect are aligned with the perfect cell's. The O is the hydroxyl's, or at a vacancy the one within 4 Å whose level the vacancy changes most, up or down. It's compared with the O at the same site of the perfect film. A film's spectrum would be the mean over all its O. The initial-state shifts aren't corrected for the charged defect's periodic images or background. In, Ga and Zn count as bonded to O within 2.65, 2.35 and 2.5 Å, and to H within 2.45, 2.2 and 2.25, and H to O within 1.3.", "film's_making": "The film is modelled by 8 cubic, periodic and stoichiometric cells of 180 atoms, with no surface and no hydrogen of their own. A learned potential cooled each from a melt, at 10 K/ps from 1,900 to 700 K, at no pressure. r²SCAN relaxed the cells to zero pressure, though a cube keeps a shear stress of about 1 GPa, and aged them: it put a vacancy (neutral, and +2) or a proton at each O, or a hydride beside each metal atom, relaxed, undid that and relaxed again, and kept any form that was over 0.04 eV lower with no O–O or metal–metal bond. A wider search can still find lower ones. A sputtered or ALD film isn't made so, and its structure may differ.", "known_errors": "At three sites in r²SCAN with a whole hole, a 3×3×3 mesh in place of the four k-points changed the cross-section by 1% on average, and moved the edge and peaks by at most 0.1 eV, though a faint peak can come or go. No larger cell was tried, and no second code has repeated a spectrum.", "lab_check": "Six measured peaks of crystalline β-Ga₂O₃, In₂O₃ and Mg(OH)₂ were compared with our nearest ones. On the scale that we had fixed beforehand, from the highest peaks of ZnO and MgO, r²SCAN's with a whole hole were 1.0 eV off on average, or 30% of the peaks' spacing, which misses our bar of 15%. That matched different peaks of MgO, so after seeing the spectra we set the scale here on ZnO alone. On it the miss is 0.5 eV (15%) with a whole hole in either functional, which is no fresh test. Half a hole does as well on the oxides, but gives no separate first peak in the hydroxide. The heights weren't checked, and we found no measured spectrum of a film like these or of a defect.", "series": "O K edges: oxygen vacancies in amorphous In–Ga oxide (In:Ga = 1:1)", "cell": {"name": "cell 6, site 76", "atoms_with_no_defect": "In36 Ga36 O108", "side_Å": 13.23, "film's_density_g/cm³": 6.02}, "charge": "+2", "metals_about_the_vacant_site_in_the_perfect_film": "InGa2", "atoms_within_4_Å_of_the_defect_or_described_below,_by_their_numbers_in_this_cell,_xyz_in_Å": "the vacant site: 0.00 0.00 0.00; O 96: -0.11 1.98 0.08; Ga 58: 0.54 1.49 -1.55; Ga 40: -0.65 1.37 1.73; O 147: -0.45 0.05 -2.32; In 27: -1.36 -1.58 -1.34; O 83: -0.40 -2.47 0.27; O 175: -0.25 -0.27 2.56; Ga 41: 0.27 -2.00 1.99; O 154: 3.10 0.27 0.04; O 148: -3.08 -0.88 -0.43; O 112: -2.42 1.24 2.07; O 106: 1.99 1.22 -2.54; Ga 53: 3.18 -1.47 0.59; O 131: 2.09 -2.23 1.88; O 126: -2.65 1.88 -1.57; O 164: 0.48 2.50 2.63; O 115: 2.64 -2.47 -0.88; O 76: -0.29 2.96 -2.44; In 22: -1.59 3.47 -0.70; Ga 36: -3.83 0.76 -0.75", "O": "atom 96", "is": "the most changed O within 4 Å", "neighbours_(and_how_many_O_each_metal_has)": "Ga at 1.82 Å (4 O), Ga at 1.84 Å (4 O), In at 2.24 Å (6 O)", "from_the_defect_Å": 1.98, "in_the_perfect_film": "Ga at 1.90 Å (5 O), Ga at 2.00 Å (5 O), In at 2.08 Å (6 O), In at 2.20 Å (6 O)", "moved_from_there_Å": 0.57, "initial-state_shift_in_r²SCAN_eV": 1.15, "of_which_the_change_from_the_perfect_film_eV": 0.98, "absorption_in_the_perfect_film": {"cross-section_in_Mb_at_every_0.5_eV_from_528_eV": {"r²SCAN, whole hole": "0.00 0.00 0.00 0.00 0.00 0.00 0.01 0.04 0.12 0.23 0.41 0.75 1.17 1.40 1.26 0.90 0.70 0.61 0.46 0.34 0.35 0.42 0.51 0.64 0.69 0.69 0.71 0.72 0.64 0.51 0.46 0.45 0.46 0.46 0.43 0.38 0.35 0.37 0.39 0.40 0.40", "r²SCAN, half a hole": "0.00 0.00 0.00 0.00 0.00 0.01 0.04 0.09 0.16 0.23 0.38 0.60 0.89 1.28 1.45 1.21 0.94 0.79 0.59 0.48 0.48 0.50 0.58 0.67 0.73 0.77 0.79 0.83 0.77 0.66 0.60 0.58 0.59 0.57 0.50 0.44 0.42 0.43 0.43 0.43 0.46", "LAK, whole hole": "0.00 0.00 0.00 0.00 0.00 0.00 0.01 0.05 0.13 0.25 0.44 0.78 1.17 1.35 1.19 0.89 0.71 0.57 0.40 0.32 0.35 0.41 0.48 0.57 0.61 0.62 0.65 0.68 0.64 0.51 0.44 0.43 0.46 0.48 0.45 0.38 0.35 0.37 0.38 0.38 0.39"}, "peaks_in_eV_(and_Mb)": {"r²SCAN, whole hole": "534.5 (1.41), 541.3 (0.72)", "r²SCAN, half a hole": "534.9 (1.46), 541.5 (0.83)", "LAK, whole hole": "534.5 (1.35), 541.5 (0.68), 544.4 (0.48)"}, "edge_eV": {"r²SCAN, whole hole": 532.55, "r²SCAN, half a hole": 532.58, "LAK, whole hole": 532.51}, "mean_energy_eV": {"r²SCAN, whole hole": 539.05, "r²SCAN, half a hole": 539.28, "LAK, whole hole": 539.03}}, "absorption_with_the_defect": {"cross-section_in_Mb_at_every_0.5_eV_from_528_eV": {"r²SCAN, whole hole": "0.00 0.00 0.00 0.00 0.00 0.00 0.00 0.01 0.05 0.21 0.52 0.85 1.25 1.52 1.41 0.95 0.60 0.49 0.52 0.62 0.65 0.60 0.55 0.54 0.51 0.49 0.48 0.46 0.45 0.41 0.39 0.37 0.38 0.41 0.39 0.37 0.39 0.42 0.43 0.40 0.41", "r²SCAN, half a hole": "0.00 0.00 0.00 0.00 0.00 0.00 0.00 0.02 0.10 0.23 0.36 0.56 0.89 1.32 1.62 1.42 0.97 0.71 0.69 0.71 0.72 0.71 0.70 0.67 0.65 0.62 0.61 0.61 0.57 0.50 0.44 0.43 0.47 0.47 0.42 0.42 0.44 0.47 0.47 0.47 0.48", "LAK, whole hole": "0.00 0.00 0.00 0.00 0.00 0.00 0.01 0.03 0.08 0.27 0.61 0.93 1.28 1.44 1.24 0.83 0.55 0.48 0.52 0.61 0.62 0.56 0.52 0.49 0.47 0.47 0.49 0.46 0.43 0.40 0.38 0.36 0.36 0.39 0.39 0.37 0.38 0.41 0.42 0.39 0.41"}, "peaks_in_eV_(and_Mb)": {"r²SCAN, whole hole": "534.6 (1.54), 537.8 (0.66)", "r²SCAN, half a hole": "535.0 (1.63), 544.2 (0.48)", "LAK, whole hole": "534.5 (1.44), 537.8 (0.63)"}, "edge_eV": {"r²SCAN, whole hole": 532.58, "r²SCAN, half a hole": 532.56, "LAK, whole hole": 532.47}, "mean_energy_eV": {"r²SCAN, whole hole": 538.76, "r²SCAN, half a hole": 539.05, "LAK, whole hole": 538.7}}, "change_from_the_perfect_film_eV": {"edge": {"r²SCAN, whole hole": 0.03, "r²SCAN, half a hole": -0.02, "LAK, whole hole": -0.04}, "mean energy": {"r²SCAN, whole hole": -0.29, "r²SCAN, half a hole": -0.23, "LAK, whole hole": -0.33}}, "run_times": ["r²SCAN ground state, with core levels and field gradients, in VASP, 2 runs (179 to 180 atoms): 664 to 679 s each on 16 vCPUs (AMD EPYC).", "r²SCAN single point with a core hole, and its absorption at that density, in VASP, 2 runs (179 to 180 atoms): 3,029 to 3,652 s each on 16 vCPUs (AMD EPYC).", "r²SCAN single point with half a core hole, and its absorption at that density, in VASP, 2 runs (179 to 180 atoms): 2,534 to 3,659 s each on 16 vCPUs (AMD EPYC).", "LAK single point with a core hole, and its absorption at that density, in VASP, 2 runs (179 to 180 atoms): 3,394 to 3,654 s each on 16 vCPUs (AMD EPYC).", "LAK ground state, with core levels and field gradients, in VASP, 2 runs (179 to 180 atoms): 993 to 1,495 s each on 16 vCPUs (AMD EPYC)."]}